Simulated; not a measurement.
{"formula": "Ca5Bi3H", "space_group": "P6_3/mcm", "property": "refractive index and optical absorption", "method": {"name": "r²SCAN+rVV10 by independent particles, moved to HSE06's gap, without excitons, local fields, phonons or spin–orbit coupling", "program": "dft", "known_error": "In our test on PbTe, whose gap spin–orbit coupling nearly closes, this method falsely made it a solar cell of 28% efficiency."}, "notes": ["If p, d or f levels of Bi form a band edge, spin–orbit coupling mixes them, which can brighten a weak or forbidden transition, though not one that parity forbids, and can shrink the spread between polarisations.", "The remaining notes are on the crystal's structure and ground state.", "The ground state's two gaps alone don't show whether spin–orbit coupling has inverted the bands.", "Without spin–orbit coupling, the gap in r²SCAN+rVV10 of a compound of Pb, Bi or Po can be far wider than the real one, as it is in PbTe and Bi₂Te₃.", "With spin–orbit coupling a gap in r²SCAN+rVV10 is usually too narrow, unless the bands are inverted, so it needn't be nearer the real one than the gap without."], "caution": "Some of these results are doubtful; see the notes after them.", "structure": {"cell": {"a": 9.106, "c": 6.915}, "sites": [["Ca", "4d", "1/3", "2/3", 0], ["Ca", "6g", 0.2412, 0, 0.25], ["Bi", "6g", 0.609, 0, 0.25], ["H", "2b", 0, 0, 0]], "relaxed_in": "r²SCAN+rVV10", "starting_structure": "a guess, made by putting other elements into another crystal's structure, and relaxing or resizing it with learned potentials"}, "values": {"refractive_index_at_long_wavelengths": 3.35, "electronic_permittivity": 11.2, "refractive_index_at_589_nm": 4.25, "refractive_index_at_589_nm_by_polarisation": {"across c": 4.27, "along c": 4.21}, "birefringence_at_long_wavelengths": 0.135, "birefringence_at_589_nm": 0.056, "abbe_number": null, "onset_of_direct_absorption_at_1_per_μm_eV": 1.17, "onset_above_band_gap_eV": 0.88, "onset_of_direct_absorption_at_10_per_μm_eV": 1.82, "direct_absorption_at_589_nm_per_μm": 14, "efficiency_of_an_ideal_solar_cell_0.5_μm_thick_by_direct_absorption_percent": 2.9}, "ground_state": {"method": "r²SCAN+rVV10", "program": "dft", "energy_above_hull_meV_per_atom": 0, "magnetic_order": "none"}, "notes_on_the_results": {"notes": ["Spin–orbit coupling takes much of HSE06's gap, so this spectrum, which lacks it, may be far from the real one.", "Every transition is moved up by 0.12 eV, which makes the least direct gap 0.30 eV, as in HSE06. That is also its band gap.", "The transition across r²SCAN+rVV10's least direct gap, at Γ, is weak: its Kane energy 2|p|²/m is 0.01 eV, as a mean over polarisations (0.00 across c and 0.04 along c). The first transition at that point whose mean Kane energy is 1 eV or more lies 0.87 eV higher.", "Direct absorption that is under 1 per μm, but can still matter in a thick piece, begins at the least direct gap of 0.30 eV.", "Some polarisation reaches 1 per μm at 1.02 eV, and at 1.19 eV all of them do, a spread of 0.17 eV. By axis, it is first reached at 1.19 eV across c and 1.02 eV along c.", "Up to 7 eV, the mean ε₂, smoothed by 0.1 eV, has peaks of 15 at 2.5 eV and 21 at 3.2 eV.", "Light of 589 nm lies above the direct gap, so the index there is the real part of a complex one, which we haven't tested and which can change fast with the wavelength. The mean index doesn't rise from 656 nm to 486, where it is 4.00 and 3.75, so it has no Abbe number.", "Sunlight (AM1.5G) offers 69.0 mA/cm² above the band gap of 0.30 eV, of which a film 500 nm thick on a mirror, with no reflection at its front, absorbs 45.1. With only the radiative loss of a perfect absorber with that gap, a film's efficiency would be 2.9%.", "Spin–orbit coupling, which is left out, narrows the least direct gap by 0.14 eV, and may move the onsets by as much. A solar cell's efficiency could be far from this one.", "Spin–orbit coupling may invert these bands, which would make this spectrum's edge false.", "The onsets share the error of HSE06's gap. In our tests on 27 semiconductors to which it gave under 1 eV, HSE06 missed the measured gap by 0.2 eV on average."]}, "run_times": {"this_property": ["HSE06 single point with band energies, 3 runs (18 atoms, 36 k-points): from 57 s (bands at 3 k-points) to 69 s (bands at 2 k-points) on 16 vCPUs (Intel Xeon), summing to 3.2 min.", "r²SCAN+rVV10 single point with independent-particle optics (18 atoms, 80 k-points, 235 bands, k·p interpolation between the k-points): 1.9 min on 4 vCPUs (Intel Xeon).", "r²SCAN+rVV10 single point with independent-particle optics (18 atoms, 80 k-points, 1 k-point for the optics, 74 empty bands): 48 s on 4 vCPUs (Intel Xeon).", "Together these used 62 vCPU-minutes."]}}